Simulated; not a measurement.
{"formula": "CrNi14Rh", "space_group": "Amm2", "property": "magnetocrystalline anisotropy and orbital moments", "method": {"name": "r²SCAN with spin–orbit coupling, in the projected form, by second variation, summed by tetrahedra, without the spins' canting", "program": "dft", "known_error": "On 20 ferromagnetic metals in our tests, given their measured structures and orders, it had the measured easy direction for 16 and the anisotropy constant within a factor of two for 10, but another order can reverse its sign. r²SCAN has no unique form for spins that can tilt. On 60 random magnets with small cells, in the DFT code but with smearing, older PAW data and coarser k-meshes, the spin–orbit part in its multicollinear form, which we trust less, differed from the projected form's by a median of 21%, and had the other sign for 6."}, "notes": ["The anisotropy field is 2K/M, the magnetic hardness is √(K/μ₀M²), and the bound on the energy product is for a coercivity as large as that field.", "The anisotropy is for 0 K, and includes the dipolar energy. We haven't tested the orbital moments against measurements.", "An element's sites are numbered as they come in the structure.", "The remaining notes are on the crystal's structure and ground state.", "r²SCAN puts the magnetic metals Cr, Fe and Co too low in energy beside many of their compounds, so one that has been made can seem unstable, most of all where that element is among its competing phases.", "r²SCAN can give a metal moments that are too large, or that the real one lacks, and can choose the wrong order."], "caution": "The crystal's structure or ground state is in some doubt; see the notes after the results.", "values": {"anisotropy_constant_MJ_per_m3": 0.31, "anisotropy_energy_meV_per_magnetic_atom": 0.023, "easy_axis": "b", "hard_axis": "a", "direction_is_clear_of_the_k_point_error": true, "anisotropy_field_T": 0.9, "magnetic_hardness_parameter": 0.72, "bound_on_the_energy_product_kJ_per_m3": 151, "spin_magnetisation_T": 0.87, "orbital_moments_μB": {"spins along b": {"Cr": -0.016, "Ni1": 0.049, "Ni2": 0.06, "Ni3": 0.057, "Ni4": 0.065, "Ni5": 0.031, "Ni6": 0.05, "Ni7": 0.048, "Rh": 0.016}, "spins along c": {"Cr": 0.01, "Ni1": 0.046, "Ni2": 0.061, "Ni3": 0.054, "Ni4": 0.065, "Ni5": 0.038, "Ni6": 0.051, "Ni7": 0.045, "Rh": -0.006}}}, "structure": {"cell": {"a": 8.163, "b": 4.962, "c": 8.647}, "sites": [["Cr", "2a", 0, 0, 0], ["Ni", "2b", 0.5, 0, 0.1644], ["Ni", "2b", 0.5, 0, 0.6644], ["Ni", "4c", 0.2529, 0, 0.8306], ["Ni", "4c", 0.2529, 0, 0.3289], ["Ni", "4d", 0, 0.2506, 0.2477], ["Ni", "4e", 0.5, 0.2511, 0.9134], ["Ni", "8f", 0.2558, 0.248, 0.0811], ["Rh", "2a", 0, 0, 0.4973]], "relaxed_in": "r²SCAN", "starting_structure": "a calculated one from the Alexandria database"}, "ground_state": {"method": "r²SCAN", "program": "dft", "energy_above_hull_meV_per_atom": 54, "magnetic_order": "ferromagnetic", "kind_of_order_is_decided_in_this_method": false}, "notes_on_the_results": {"notes": ["Spin–orbit coupling is added to the collinear state by second variation. In r²SCAN the spin moments within atomic spheres are Cr 2.52, Ni1 0.78, Ni2 0.81, Ni3 0.85, Ni4 0.90, Ni5 0.58, Ni6 0.84, Ni7 0.76, Rh 0.33 μB. The magnetic atoms are taken to be those of Cr, Ni1, Ni2, Ni3, Ni4, Ni5, Ni6 and Ni7.", "The easiest direction is b. Spins along c cost 0.0227 meV per magnetic atom more, and along a, the hardest, 0.0384. The barrier between the first two is K = 0.312 MJ/m³, to within about 0.036 from the k-points and how they are summed.", "In meV per magnetic atom, the energy along c less that along b is made of +0.0236 from spin–orbit coupling in second variation with smearing, −0.0002 from removing the smearing and −0.0007 from the dipolar fields between the atoms (without a sample's shape). Half the change in each element's spin–orbit energy is Cr +0.0187, Ni +0.0120, Rh −0.0077. That splits what two elements cause together equally between them, and would add up to the first part if second order were exact.", "Orbital moments are means over a site's atoms, projected on orthogonalised (Löwdin) atomic orbitals, in second variation, and positive where parallel to the atom's spin.", "The dipolar part is summed over the spin density of the run without spin–orbit coupling. It leaves out each atom's field on itself, taking an atom to be all the points that lie nearest to it.", "In its projected form, r²SCAN sees the spin density only along the direction that is being tested, so a tilt of the spins away from that direction has no exchange field. Symmetry lets the spins cant when they lie along some of these directions. The projected form leaves out the energy of that canting, which can exceed the whole anisotropy, and reverse its sign.", "The finest k-mesh has 6,912 points. The directions' energies are summed on it by tetrahedra, which have no smearing but converge more slowly with the k-mesh. The density, the spin and orbital moments and the elements' shares have a Gaussian smearing of 0.1 eV. The PAW data and the cutoff, of 528 eV, are the defaults of the DFT code.", "The remaining notes are on the crystal's structure and ground state.", "The magnetic order is undecided, since the lowest states are too close to rank with confidence."]}, "run_times": {"this_property": ["r²SCAN single point (16 atoms, 256 k-points, spin-polarised): 2.1 min on 8 vCPUs (Intel Xeon).", "NumPy and SciPy, dipolar sum over the spin density: 11 s on 8 vCPUs (Intel Xeon).", "r²SCAN single point with force-theorem magnetic anisotropy, continued from the converged state, 2 runs (16 atoms, 256 k-points, spin-polarised): 20 min (2,048-point k-mesh for the non-self-consistent bands) and 57 min (6,912-point k-mesh for the non-self-consistent bands) on 8 vCPUs (Intel Xeon).", "Together these used 11 vCPU-hours."]}}